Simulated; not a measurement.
{"step": "AlH(CH3)2* + CuI* → AlH(CH3)2I* + Cu*", "face": "η₂-CuAl(001)", "about": "Part of a network of reactions for the thermal atomic layer deposition of CuAl on itself. The slab was cut from the crystal at rev-vdW-DF2's lattice (a = 12.064, b = 4.085, c = 6.914 Å), and is 11.3 Å thick, with its lowest 70% of atoms held and Al and Cu outermost. That cell is monoclinic, with β = 124.9°. In rev-vdW-DF2 it had the lowest surface energy of 43 endings of 6 low-index faces that aren't polar, each in its smallest cell, at chemical potentials midway between those of the film's equilibria with its two neighbouring solids. In rev-vdW-DF2's tests of this slab with Cl, CO and an adatom, a finer k-mesh than the energies' moved an energy of adsorption by up to 0.02 eV (1.6%), a wider cell (where the site was the same) by 0.01 eV (1.1%), and more held layers by 0.05 eV (3.6%), where the percentages are of those energies' mean size. The film is taken to be this form of the crystal, though it may grow in another, or be amorphous.", "method": "Plane-wave PAW DFT in our DFT code. rev-vdW-DF2 made the structures and vibrations, from starts that learned potentials proposed, and r²SCAN+rVV10, optB88-vdW and RPBE are single points on those structures. optB88-vdW is close kin to rev-vdW-DF2, so their agreement shows little, and RPBE has no dispersion, so it binds large fragments too weakly. A star marks what is adsorbed. Each fragment is alone in its cell on a clean face, where a film that grows is crowded and rough. Energies are electronic, with no zero-point energy unless they say so. The slab is Al60Cu55, with its lowest 80 atoms held, in a cell of 1.23 nm² by 30 Å, with a dipole correction. Its k-mesh is 2×2 shifted for structures and 3×3 shifted for energies, which are extrapolated from a Gaussian smearing of 0.2 eV. Each energy had a search for lower electronic states. rev-vdW-DF2's also tested for a magnet, and the other methods have spin only where it found one. Wavenumbers are with the slab held still, so by the reduced mass the stretch of a bond to one of its atoms is too low, by up to about half where that atom is much the lighter. Reactants and products are each at their lowest found, and apart, from runs that aren't among those timed here. For a metal complex that any cycle doses, a whole silane, H2, O2, O3 and N2O, that is only among the forms in which it lands from the gas. Atoms count as bonded within 1.22 times the sum of their covalent radii plus 0.1 Å, and hollows of different stacking aren't told apart.", "search": "The learned potential PET-MAD began 18 scans and 40 guesses with the bonds half made, and refined the lowest, which it also tried at 24 other places. Another learned potential climbed from 32 copies of the lowest tops. DFT tried 3 of the lowest paths, and a lower one may exist. Moves between sites and conformers are taken to be faster than the step. One calculator jumped between all these structures, which is the likely cause of any warning on its trajectory's energy.", "known_errors": ["Against 15 barriers of small molecules on Ru, Rh, Ir and NiAl, derived from measurements (three are those of functionals that match molecular beams, one of them RPBE), the mean absolute error was 0.41 eV (46% of the mean size) in rev-vdW-DF2, 0.50 (55%) in r²SCAN+rVV10, 0.35 (39%) in optB88-vdW and 0.16 (18%) in RPBE. On average rev-vdW-DF2 put the 7 from the gas 0.56 eV (77%) too low, the 5 splittings on the surface 0.29 eV (31%) too low and the 3 recombinations 0.28 eV (22%) too high. In rev-vdW-DF2, 29 differences between them of over 0.2 eV (0.87 on average) were 58% off, and 86% had the right sign. So rev-vdW-DF2 missed our pass mark (0.2 eV and 25%, with differences under 50% off and 85% right in sign). RPBE met it. Trends between faces are barely tested. No measured case had a halogen, a precursor or a large ligand, or was on Mo or a silicide.", "In all 26 whole reactions that were checked against tabulated enthalpies (of metal halides, carbonyls and RuO₄), all four methods put the way from the gaseous precursor to the film too far uphill, by a mean 1.6 to 1.9 eV a molecule (47% to 57% of the mean size). Their spread doesn't show this error, and how it's shared among the steps is unknown.", "A random 162 steps were searched again on PET-MAD alone, about three times as hard and from another seed. In rev-vdW-DF2 its top was over 0.1 eV lower (about 14% of a typical barrier) in 24, and that much higher in 11. Only 10 of the lower ones were converged saddles that lead to the products, and those were at most 0.5 eV lower.", "As a test of the program alone, VASP made r²SCAN+rVV10 single points on the same structures for 1099 steps of smaller fragments without spin. Its barriers differed from our DFT code's by a mean 0.004 eV (0.6% of their mean size), and by at most 0.03."], "outcome": "The top is a saddle that was converged on DFT's forces, with a negative curvature along its mode. DFT relaxations from its two sides gave the structures before and after it. Those could stop at 0.05 eV/Å, so either may be a shelf and no true minimum.", "top_above_the_reactants_eV": {"r²SCAN+rVV10": 1.37, "optB88-vdW": 0.97, "RPBE": 1.04}, "reaction_energy_eV": {"rev-vdW-DF2": 0.53, "r²SCAN+rVV10": 0.85, "optB88-vdW": 0.37, "RPBE": 0.39, "range": "0.48 eV, 90% of their mean size (0.48 eV without RPBE)", "signs": "agree"}, "rates": {"about": "By transition-state theory, at kT/h over the highest in free energy of the top and the two sides, with no tunnelling, diffusion or count of equivalent paths. Where two fragments meet, a constant is per site, and is to be multiplied by both coverages. The adsorbate's atoms vibrate harmonically on a rigid slab, with imaginary modes and those under 50 cm⁻¹ raised to that, which understates the entropy of what is loosely bound.", "°C": [200, 300, 400], "forward": {"rev-vdW-DF2_zero_point_change_to_the_top_eV": -0.01, "rev-vdW-DF2_prefactor_over_the_top_at_300_°C_per_s": "2.1e+13", "log10_rate_constant_per_s": {"rev-vdW-DF2": [2.0, 4.0, 5.4], "r²SCAN+rVV10": [-1.1, 1.4, 3.2], "optB88-vdW": [3.1, 4.9, 6.2], "RPBE": [2.4, 4.3, 5.7], "range": [4.2, 3.5, 3.0], "range_without_RPBE": [4.2, 3.5, 3.0]}}, "backward": {"rev-vdW-DF2_zero_point_change_to_the_top_eV": 0.0, "rev-vdW-DF2_prefactor_over_the_top_at_300_°C_per_s": "3.3e+12", "log10_rate_constant_per_s": {"rev-vdW-DF2": [6.8, 7.8, 8.5], "r²SCAN+rVV10": [7.1, 8.1, 8.7], "optB88-vdW": [6.2, 7.3, 8.1], "RPBE": [5.7, 6.9, 7.7], "range": [1.4, 1.2, 1.0], "range_without_RPBE": [0.9, 0.8, 0.6]}}}, "in_rev-vdW-DF2": {"apart": {"AlH(CH3)2*": "Al to 3 Al and 2 Cu; C to 1 Al; H to 1 Al", "CuI*": "Cu to 3 Al and 2 Cu; I to 1 Al", "AlH(CH3)2I*": "H to 1 Al; I to 1 Al", "Cu*": "Cu to 3 Al and 2 Cu"}, "along_the_path": {"before": {"eV_against_the_top_on_the_structures_mesh": -0.87, "parting_Cu11–I12_Å": 2.56, "forming_Al1–I12_Å": 4.17, "bonded": "Al to 1 Al and 1 Cu; H to 1 Al; Cu to 3 Al and 2 Cu; I to 1 Al"}, "top": {"eV_against_the_top_on_the_structures_mesh": 0.0, "parting_Cu11–I12_Å": 4.05, "forming_Al1–I12_Å": 2.86, "bonded": "Al to 1 Al; H to 1 Al; Cu to 3 Al and 2 Cu; I to 1 Al and 1 Cu"}, "after": {"eV_against_the_top_on_the_structures_mesh": -0.23, "parting_Cu11–I12_Å": 4.99, "forming_Al1–I12_Å": 2.69, "bonded": "H to 1 Al; Cu to 3 Al and 2 Cu; I to 1 Cu"}}, "at_the_top": {"bonds_to_the_slab_Å": {"Al1–Al(s)": [3.02], "H10–Al(s)": [1.69], "Cu11–Al(s)": [2.42, 2.49, 2.52], "Cu11–Cu(s)": [2.45, 2.55], "I12–Al(s)": [2.98], "I12–Cu(s)": [3.01]}, "own_bonds_Å": {"Al1–C2": 1.97, "Al1–C6": 1.96, "Al1–H10": 1.77, "Al1–I12": 2.86}, "bader_charge_e": -1.44, "bader_charges_e": {"Al1": 2.18, "C2": -0.71, "C6": -0.71, "Cu11": -0.69, "I12": -0.63}, "work_function_eV": {"clean": 4.09, "with_it": 4.36}, "d_band_centre_of_the_bonded_atoms_when_clean_eV": -3.6, "largest_move_of_a_slab_atom_Å": 0.26, "wavenumbers_cm-1": "56i 40i 30 42 62 74 92 112 127 128 134 134 150 166 174 535 542 593 652 662 685 696 947 1174 1179 1381 1395 1395 1401 1607 2911 2927 2978 2996 2998 3013", "structure_Å": "Al1 0.00 0.00 2.89; C2 -0.55 1.88 3.13; H3 -0.31 2.18 4.17; H4 -1.62 2.04 2.98; H5 0.00 2.56 2.46; C6 0.81 -1.21 4.20; H7 1.77 -0.79 4.54; H8 0.17 -1.36 5.08; H9 1.02 -2.20 3.76; H10 1.35 0.07 1.75; Cu11 -6.08 -0.59 1.05; I12 -2.46 -1.44 2.65; Al(s) 1.18 -0.44 0.14; Cu(s) -5.96 -0.46 -1.40; Al(s) -7.35 1.24 -0.06; Al(s) -3.79 -0.87 0.04; Cu(s) -4.85 1.40 0.02; Al(s) -7.23 -2.56 0.26; Cu(s) -1.31 -0.67 -0.03"}}, "run_times": ["a search for a fragment's poses with the learned potential PET-MAD (125 atoms): 1,720 s on 16 vCPUs (Intel Xeon).", "a search for a step's saddles with the learned potential PET-MAD (127 atoms): 3,626 s on 16 vCPUs (Intel Xeon).", "rev-vdW-DF2 search for a saddle and its ends in our DFT code, with the learned potential PET-MAD choosing the steps, 2 runs (127 atoms): 618 to 1,642 s each on 16 vCPUs (AMD EPYC, Intel Xeon).", "rev-vdW-DF2 relaxation of a slab in our DFT code (115 atoms): 109 s on 16 vCPUs (Intel Xeon).", "rev-vdW-DF2 single point on a slab in our DFT code, with a search for lower electronic states, 3 runs (115 to 127 atoms): 36 to 568 s each on 16 vCPUs (AMD EPYC).", "r²SCAN+rVV10 single point on a slab in our DFT code, with a search for lower electronic states, 2 runs (115 to 127 atoms): 228 to 234 s each on 16 vCPUs (AMD EPYC).", "optB88-vdW single point on a slab in our DFT code, with a search for lower electronic states, 2 runs (115 to 127 atoms): 97 to 135 s each on 16 vCPUs (AMD EPYC, Intel Xeon).", "RPBE single point on a slab in our DFT code, with a search for lower electronic states, 2 runs (115 to 127 atoms): 60 to 85 s each on 16 vCPUs (AMD EPYC).", "searches for saddles and their ends with a learned potential, and not DFT (127 atoms): 26 s on one shared H100.", "rev-vdW-DF2 force constants of an adsorbate by finite differences in our DFT code, 2 runs (127 atoms): 691 to 1,259 s each on 16 vCPUs (AMD EPYC, Intel Xeon)."]}